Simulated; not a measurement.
{"property": "hyperfine couplings of a paramagnetic defect, as ESR and ENDOR would see them", "host": "diamond", "formula": "C", "defect": "Al on a site of C next to N on a site of C", "symbol": "Al_C–N_C", "charge": 1, "spin_S": "1/2", "method": "Every coupling is calculated by DFT, and not measured, in the plane-wave PAW program VASP 6.6.1 (a patched build), with the tensors as in Szász, Hornos, Marsman and Gali (Phys. Rev. B 88, 075202). Each is under its method's name: the screened hybrid HSE06; DD-PBE0, an unscreened hybrid with a share of 1/ε∞ = 0.173 of exact exchange (with ε∞ from r²SCAN in our DFT code); the meta-GGA r²SCAN; or the GGA PBEsol. With less exact exchange a trapped carrier tends to spread further. The cell has 216 sites, on r²SCAN's lattice from our DFT code, with the Γ point alone, a cutoff of 400 eV and the PAW files Al_GW, C and N. The starting structure and the spin came from an earlier search over sites, shapes and spins, in r²SCAN and HSE06 in our DFT code. That state was first relaxed more tightly in HSE06 in that program. HSE06 relaxed it at that spin, aiming at forces under 0.05 eV/Å. Each method was then made self-consistent at that one structure and spin, from HSE06's orbitals. The contact term includes VASP's perturbative term for the core's polarisation at C and N, which VASP finds with a GGA's potential in every method. It leaves out the frozen core's polarisation at Al. The calculation is scalar-relativistic, with no spin–orbit coupling, and so has no g shift and no orbital term. It has no vibrations either. Nuclear spins, moments and abundances are from EasySpin's table, after Stone (IAEA INDC(NDS)-0658 and 0650).", "lab_check": "For nuclei other than transition-metal guests' own, the method passed its check against 73 measured couplings of 45 centres: HSE06's median error in a coupling's size was 7%, with 65 within 30%. DD-PBE0's was 7%, r²SCAN's 10% and PBEsol's 19%. HSE06's median error in 16 measured quadrupole couplings' sizes was 8%, and 58 of 71 centres had the point group of their source's model. Signs weren't checked, and many of the measured values were read from abstracts or from others' tables. Another 8 measured centres have no finished calculation.", "known_error": "In tests in HSE06 on a few centres, the largest coupling of the atom with the most spin changed by up to 7% in a cell twice as large (5 centres, in SiC, AlN, Si₃N₄ and HfO₂), by up to 3% with a higher cutoff and finer grids (9 centres), and by under 1% when relaxed further (10). In the first two of those tests, weaker couplings changed by up to 11% and 6%. All of those were at the Γ point. For five more centres in smaller cells of InGaZnO₄, In₂O₃ and ZnO, three of them at a mean-value point, the higher cutoff and finer grids changed none by over 4%. In narrower gaps the spin reaches further, and the errors are larger: for Se⁺ in Si, in PBEsol, 512 sites on a mesh changed the nearest Si's coupling by about 20%, and a weaker one by over a factor of two. Each PAW file was tested on a few small radicals or free ions, against all-electron X2C in PySCF in the same functional, with the coupling's operator by our own code. Each isotope below has VASP's error in a for the worst test with s-like spin, and for the worst with pure p or d spin, whose a comes from polarisation alone, where there was such a test. Those errors are percentages of the all-electron HSE06 value, and a positive one lies on the side away from zero. With p or d spin, much of r²SCAN's and PBEsol's difference from HSE06 in a is this error in the core's treatment, so b and the atoms' spins compare the functionals more fairly. The field gradients weren't tested in that way. Quadrupole couplings of B, Zn, Ga, Ge and In may be somewhat off. Searching 61 defects again, with three times the random moves, found a lower state at 7 of their 183 stable charges (4%).", "definitions": "Couplings are for H = S·A·I, with the state's whole spin S, and include the sign of the isotope's magnetic moment. The isotropic part a is the contact term. The axial part b is half of the dipolar principal value of largest size, so an axial tensor has a + 2b along its axis and a − b across it. At g = 2, 28.0 MHz splits a line by 1 mT. Vzz is the electric field gradient's principal value of largest size, and η is |Vxx − Vyy|/|Vzz|. In the methods other than HSE06, b and Vzz are from the principal values whose axes lie nearest to HSE06's. An atom's spin is the net spin, in electrons, of all the space that is nearer to it than to any other atom, so a vacancy's is shared among its neighbours. The parts by angular momentum are those within its PAW sphere, which misses much of a diffuse orbital and can take in some of a neighbour's. Places are in Å from the defect's middle. They and the axes are in the Cartesian frame of the primitive cell below. A small v is a vacancy.", "notes": ["In HSE06 19% of the net spin lies on the half of the cell's atoms that are furthest from the defect and from its main spins, so its couplings probably depend on the cell's size.", "The quadrupole coupling of Al may be somewhat too small, through its PAW file.", "The energy changes little in HSE06 as the spin is shared otherwise among its atoms, so a real centre may share it otherwise, or show an average."], "structure_in_HSE06": {"in_words": "One N lies on a 4-fold site of C, with 3 C at 1.51 Å and 1 Al at 1.76 Å. One Al lies on a 4-fold site of C, with 1 N at 1.76 Å and 3 C at 1.77 to 1.81 Å. Those two atoms are 1.76 Å apart.", "atoms_as_element_x_y_z_spin": ["N 0.50 0.50 -0.51 0.00", "Al -0.50 -0.50 0.51 0.05", "C 1.31 -0.49 -1.31 0.00", "C -0.49 1.31 -1.31 0.00", "C 1.30 1.30 0.49 0.00", "C 0.51 -1.55 1.52 0.05", "C -1.55 0.51 1.52 0.05", "C -1.56 -1.56 -0.52 0.25"]}, "spin_on_all_atoms_by_element": {"HSE06": {"Al": 0.05, "C": 0.94, "N": 0.0}, "DD-PBE0": {"Al": 0.05, "C": 0.95, "N": 0.0}, "r²SCAN": {"Al": 0.04, "C": 0.95, "N": 0.0}, "PBEsol": {"Al": 0.04, "C": 0.95, "N": 0.0}}, "isotopes": {"²⁷Al": {"I": "5/2", "γ/2π_MHz/T": 11.103, "Q_barn": 0.1466, "natural_abundance_percent": 100.0, "tests_on_radicals": {"with s-like spin": {"all_electron_a_in_HSE06_MHz": 640, "VASP's_error_percent": {"HSE06": -1, "r²SCAN": -5, "PBEsol": 0}}, "with pure p spin": {"all_electron_a_in_HSE06_MHz": -118, "VASP's_error_percent": {"HSE06": 4, "r²SCAN": 11, "PBEsol": -4}}, "VASP's_error_in_b_in_HSE06_percent": 0}}, "¹⁴N": {"I": "1", "γ/2π_MHz/T": 3.078, "Q_barn": 0.02044, "natural_abundance_percent": 99.632, "tests_on_radicals": {"with s-like spin": {"all_electron_a_in_HSE06_MHz": 127, "VASP's_error_percent": {"HSE06": 2, "r²SCAN": 13, "PBEsol": 5}}, "with pure p spin": {"all_electron_a_in_HSE06_MHz": 26.2, "VASP's_error_percent": {"HSE06": 6, "r²SCAN": 67, "PBEsol": 22}}, "VASP's_error_in_b_in_HSE06_percent": 3}}, "¹³C": {"I": "1/2", "γ/2π_MHz/T": 10.708, "natural_abundance_percent": 1.07, "tests_on_radicals": {"with s-like spin": {"all_electron_a_in_HSE06_MHz": 288, "VASP's_error_percent": {"HSE06": 1, "r²SCAN": 9, "PBEsol": 5}}, "with pure p spin": {"all_electron_a_in_HSE06_MHz": 83.2, "VASP's_error_percent": {"HSE06": 5, "r²SCAN": 40, "PBEsol": 19}}, "VASP's_error_in_b_in_HSE06_percent": 3}}}, "about_the_shells": "No symmetry was imposed on the runs. The approximate point group has those of the crystal's operations that keep the nearby atoms within 0.07 Å (0.2 Å in a flexible network, if its bonds match), and the main spins and their couplings within 15%, in HSE06 or on a mesh if one was run. Spins and tensors are averaged over it, since the supercell and its k-point often have less symmetry than the defect. Where they split like nuclei by more than that, the group found is too low. A shell is the nuclei of one element that lie about as far from the defect's middle and whose principal values match within about 5% of the largest, by symmetry or by chance. Its values are their mean, and its place, neighbours and axis are those of one of them. Only the defect's own atoms, those with the most spin and the most strongly coupled are given, and none that lies nearly as close to the defect's image in the next cell. The values are for one frozen structure, whose spin can be gathered on fewer atoms than ESR finds. A real centre that hops or tunnels between like distortions shows their average, and one on another of the host's sites may differ.", "approximate_point_group": "Cs", "shells": [{"nucleus": "²⁷Al", "count": 1, "role": "the defect's own", "place_Å": "-0.50 -0.50 0.51", "from_the_nearest_atom_with_the_most_spin_Å": 1.81, "neighbours": "1 N at 1.76 Å and 3 C at 1.77 to 1.81 Å", "spin_on_each_atom": {"HSE06": 0.053, "DD-PBE0": 0.05, "r²SCAN": 0.041, "PBEsol": 0.043}, "spin_in_its_sphere_in_HSE06": {"s": -0.003, "p": 0.052, "d": 0.022}, "isotropic_a_MHz": {"HSE06": -42.2, "DD-PBE0": -33.8, "r²SCAN": -18.2, "PBEsol": -11.1}, "axial_b_MHz": {"HSE06": 22.0, "DD-PBE0": 20.3, "r²SCAN": 15.8, "PBEsol": 16.2}, "principal_values_in_HSE06_MHz": [-65.0, -63.5, 1.76], "axis_of_b_in_HSE06": "0.43 0.43 0.80", "quadrupole_coupling_eQVzz/h_MHz": {"HSE06": -17.9, "DD-PBE0": -17.2, "r²SCAN": -15.6, "PBEsol": -15.6}, "η_in_HSE06": 0.28}, {"nucleus": "¹⁴N", "count": 1, "role": "the defect's own", "place_Å": "0.50 0.50 -0.51", "from_the_nearest_atom_with_the_most_spin_Å": 2.91, "neighbours": "3 C at 1.51 Å and 1 Al at 1.76 Å", "spin_on_each_atom": {"HSE06": 0.003, "DD-PBE0": 0.003, "r²SCAN": 0.003, "PBEsol": 0.004}, "spin_in_its_sphere_in_HSE06": {"p": 0.002}, "isotropic_a_MHz": {"HSE06": -1.05, "DD-PBE0": -0.91, "r²SCAN": -0.41, "PBEsol": -0.55}, "core's_part_of_a_in_HSE06_MHz": -0.23, "axial_b_MHz": {"HSE06": 0.32, "DD-PBE0": 0.31, "r²SCAN": 0.31, "PBEsol": 0.29}, "principal_values_in_HSE06_MHz": [-1.4, -1.35, -0.41], "axis_of_b_in_HSE06": "0.57 0.57 0.59", "quadrupole_coupling_eQVzz/h_MHz": {"HSE06": -5.35, "DD-PBE0": -5.34, "r²SCAN": -5.48, "PBEsol": -5.17}, "η_in_HSE06": 0.01}, {"nucleus": "¹³C", "count": 1, "role": "the one with the most spin in HSE06", "place_Å": "-1.56 -1.56 -0.52", "neighbours": "3 C at 1.49 to 1.50 Å and 1 Al at 1.81 Å", "spin_on_each_atom": {"HSE06": 0.246, "DD-PBE0": 0.22, "r²SCAN": 0.179, "PBEsol": 0.164}, "spin_in_its_sphere_in_HSE06": {"s": 0.009, "p": 0.166}, "isotropic_a_MHz": {"HSE06": 29.9, "DD-PBE0": 23.7, "r²SCAN": 28.1, "PBEsol": 11.9}, "core's_part_of_a_in_HSE06_MHz": -36.1, "axial_b_MHz": {"HSE06": 31.0, "DD-PBE0": 27.8, "r²SCAN": 23.2, "PBEsol": 20.4}, "principal_values_in_HSE06_MHz": [91.9, -1.18, -1.04], "axis_of_b_in_HSE06": "0.56 0.56 0.61"}, {"nucleus": "¹³C", "count": 1, "place_Å": "-3.21 -3.21 -0.38", "from_the_nearest_atom_with_the_most_spin_Å": 2.35, "neighbours": "4 C at 1.52 to 1.55 Å", "spin_on_each_atom": {"HSE06": 0.036, "DD-PBE0": 0.033, "r²SCAN": 0.03, "PBEsol": 0.027}, "spin_in_its_sphere_in_HSE06": {"s": 0.002, "p": 0.026}, "isotropic_a_MHz": {"HSE06": 12.0, "DD-PBE0": 10.6, "r²SCAN": 11.8, "PBEsol": 7.7}, "core's_part_of_a_in_HSE06_MHz": -5.55, "axial_b_MHz": {"HSE06": 5.23, "DD-PBE0": 4.86, "r²SCAN": 4.42, "PBEsol": 3.88}, "principal_values_in_HSE06_MHz": [22.5, 6.95, 6.63], "axis_of_b_in_HSE06": "0.59 0.59 0.55"}, {"nucleus": "¹³C", "count": 2, "place_Å": "-1.41 -3.21 -2.18", "from_the_nearest_atom_with_the_most_spin_Å": 2.35, "neighbours": "4 C at 1.53 to 1.55 Å", "spin_on_each_atom": {"HSE06": 0.036, "DD-PBE0": 0.034, "r²SCAN": 0.03, "PBEsol": 0.028}, "spin_in_its_sphere_in_HSE06": {"s": 0.002, "p": 0.027}, "isotropic_a_MHz": {"HSE06": 11.5, "DD-PBE0": 10.1, "r²SCAN": 11.1, "PBEsol": 7.4}, "core's_part_of_a_in_HSE06_MHz": -5.62, "axial_b_MHz": {"HSE06": 5.41, "DD-PBE0": 5.02, "r²SCAN": 4.55, "PBEsol": 4.01}, "principal_values_in_HSE06_MHz": [22.3, 6.16, 6.0], "axis_of_b_in_HSE06": "0.46 0.61 0.65"}, {"nucleus": "¹³C", "count": 2, "place_Å": "0.51 -1.55 1.52", "from_the_nearest_atom_with_the_most_spin_Å": 2.91, "neighbours": "3 C at 1.49 to 1.52 Å and 1 Al at 1.77 Å", "spin_on_each_atom": {"HSE06": 0.048, "DD-PBE0": 0.046, "r²SCAN": 0.04, "PBEsol": 0.04}, "spin_in_its_sphere_in_HSE06": {"s": 0.002, "p": 0.033}, "isotropic_a_MHz": {"HSE06": 5.87, "DD-PBE0": 4.71, "r²SCAN": 5.47, "PBEsol": 2.57}, "core's_part_of_a_in_HSE06_MHz": -7.2, "axial_b_MHz": {"HSE06": 6.55, "DD-PBE0": 6.25, "r²SCAN": 5.55, "PBEsol": 5.21}, "principal_values_in_HSE06_MHz": [19.0, -0.79, -0.58], "axis_of_b_in_HSE06": "0.62 -0.28 0.73"}, {"nucleus": "¹³C", "count": 1, "place_Å": "-2.32 -2.32 0.51", "from_the_nearest_atom_with_the_most_spin_Å": 1.49, "neighbours": "4 C at 1.49 to 1.56 Å", "spin_on_each_atom": {"HSE06": 0.012, "DD-PBE0": 0.012, "r²SCAN": 0.01, "PBEsol": 0.013}, "spin_in_its_sphere_in_HSE06": {"s": -0.001, "p": 0.007}, "isotropic_a_MHz": {"HSE06": -9.38, "DD-PBE0": -7.94, "r²SCAN": -6.14, "PBEsol": -4.84}, "core's_part_of_a_in_HSE06_MHz": -1.84, "axial_b_MHz": {"HSE06": 2.91, "DD-PBE0": 2.75, "r²SCAN": 2.48, "PBEsol": 2.3}, "principal_values_in_HSE06_MHz": [-12.7, -11.9, -3.56], "axis_of_b_in_HSE06": "0.64 0.64 0.41"}, {"nucleus": "¹³C", "count": 2, "place_Å": "-0.52 -2.32 -1.29", "from_the_nearest_atom_with_the_most_spin_Å": 1.5, "neighbours": "4 C at 1.50 to 1.55 Å", "spin_on_each_atom": {"HSE06": 0.018, "DD-PBE0": 0.018, "r²SCAN": 0.015, "PBEsol": 0.017}, "spin_in_its_sphere_in_HSE06": {"s": -0.001, "p": 0.011}, "isotropic_a_MHz": {"HSE06": -8.27, "DD-PBE0": -7.02, "r²SCAN": -5.07, "PBEsol": -4.26}, "core's_part_of_a_in_HSE06_MHz": -2.76, "axial_b_MHz": {"HSE06": 3.62, "DD-PBE0": 3.4, "r²SCAN": 3.07, "PBEsol": 2.79}, "principal_values_in_HSE06_MHz": [-12.3, -11.5, -1.03], "axis_of_b_in_HSE06": "0.15 0.65 0.74"}], "agreement_between_methods": {"about": "Each is against HSE06. The overlap is 1 − Σ|s − s′|/Σ(|s| + |s′|) over all atoms, and is 1 where their spins are the same. The counts and the mean are over the shells above that have a principal value of 5 MHz or more in HSE06, and the mean is of the changes' sizes, in the principal value whose axis lies nearest to that of HSE06's largest.", "DD-PBE0": {"overlap_of_the_atoms'_spins": 0.96, "shells_with_the_same_sign_of_a": "7 of 7", "same_strongest_shell": true, "mean_change_in_the_largest_principal_value_percent": 12}, "r²SCAN": {"overlap_of_the_atoms'_spins": 0.87, "shells_with_the_same_sign_of_a": "7 of 7", "same_strongest_shell": true, "mean_change_in_the_largest_principal_value_percent": 23}, "PBEsol": {"overlap_of_the_atoms'_spins": 0.86, "shells_with_the_same_sign_of_a": "7 of 7", "same_strongest_shell": true, "mean_change_in_the_largest_principal_value_percent": 39}}, "host_crystal": {"space_group": "Fd-3m", "primitive_cell_Å": ["0.0000 1.7799 -1.7799", "-1.7799 -1.7799 0.0000", "0.0000 1.7799 1.7799"], "supercell_matrix": [[-3, 0, 3], [-3, 0, -3], [-3, -6, -3]], "nearest_image_Å": 10.7}, "run_times": ["a rough start in PBEsol or PBEsol+U, an HSE06 relaxation, and the couplings in HSE06 and then in the three other methods, in VASP (216 atoms): 4,324 s on 16 vCPUs (AMD EPYC)."]}